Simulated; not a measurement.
{"property": "formation energy and charge levels of a defect in a 2D semiconductor or insulator", "host": "monolayer WSe₂ (2H)", "formula": "WSe2", "defect": "the atoms of CO on a site of Se", "symbol": "CO_Se", "series": ["Groups on a site of Se, in monolayer WSe₂, with what is put in changing", "Monolayers with CO on the site of an anion, with the host changing"], "method": "Plane-wave PAW DFT in our DFT code, on a free-standing monolayer that repeats only in its plane, with no symmetry and no vibrations. r²SCAN+rVV10 made 87 rough relaxations in a cell of 48 sites at one k-point, from different sites, remade bonds, random moves and net spins, and from the lowest neutral shapes among 120 relaxations in the learned potential PET-MAD and in another. r²SCAN+rVV10 relaxed the lowest few at each charge in the main cell of 108 sites at Γ, and HSE06, which has no dispersion here, relaxed the lowest few of those, and each charge's shape at the next. r²SCAN+rVV10 also tried HSE06's lowest. rev-vdW-DF2 relaxed only r²SCAN+rVV10's lowest, or failing that HSE06's. Each of these three functionals has its own lattice, which is held. Forces were brought under 0.025 eV/Å. The charges from −2 to +2 were tried. The screened hybrid is a single point on HSE06's structure. It is r²SCAN with a share of exact exchange that follows the sheet's calculated screening, from 6% at short range to 100% at long range. Spin–orbit coupling is only in the values that name it, which are single points with any moment along the normal. Each listed charge's lowest state in the main cell was tested by our DFT code's search for lower electronic states. A charged cell is corrected to a lone defect by our own form of the dielectric-slab correction (after Komsa and others, Phys. Rev. X 4, 031044), with r²SCAN+rVV10's static polarisabilities and the far atoms' potentials.", "lab_check_and_known_error": "This kind missed its lab check for levels, sites and ionisation energies, and passed it for the type of doping. The levels were measured by tunnelling in Mo and W dichalcogenides on substrates, while these sheets are free, and are themselves uncertain by 0.1 to 0.35 eV. With spin–orbit shifts added, HSE06's one-electron levels missed 21 measured depths by 0.30 eV on average (14% of the gap, against a mark of 10%), mostly by being shallower, and ordered 87% of clearly different pairs rightly. Its charge transition levels missed 12 by 0.29 eV (15%), the screened hybrid's by 0.27 (14%), and both ordered only 55% rightly. HSE06 had the measured type of doping in 24 of 26 cases, and the site, shape or spin in 10 of 14, some of them measured on thicker crystals, and two hosts' ionisation energies missed by 3% on average. Before doubtful measurements were set aside those were 25 of 29, 10 of 15 and, for three hosts, 6%. No formation energy was checked against a measurement. In r²SCAN+rVV10, and mostly in Mo and W dichalcogenides, a cell about twice as large moved formation energies and levels by 0.02 eV on average (under 1% of the mean energy or gap), though a shallow carrier's can move by 0.2. In that functional VASP repeated 49 formation energies to 0.02 eV on average (0.7% of their mean size), and 99 levels to under 0.01 eV (0.3% of the gap). In 59 cases from across this kind, a search with three times the starts found an HSE06 state that was over 0.1 eV lower (4% of a typical gap) at 10 of 195 charges, by up to 0.85 eV, though at none in a Mo or W dichalcogenide.", "definitions": "A defect counts as named while its guests stay near their sites and no other atom leaves its own by most of a bond. Other defects of the same atoms, such as swaps, weren't searched in full. Charge transition levels are thermodynamic, between the lowest shapes and spins found at each charge, and include the weakly screened energy of charging a sheet in vacuum. Of the band gaps, only the screened hybrid's and G₀W₀'s have that energy too, so a level just beyond another method's edge (a negative depth) can be inside a free sheet's gap. The screened hybrid's depths can be a few tenths of an eV too large, as its gap is mostly wider than G₀W₀'s and lacks spin–orbit coupling. A substrate or a dielectric would narrow the gap, and make donors and acceptors shallower. A carrier spreads over the cell if its mean weight on the outer half of the atoms is over 60% of that on all. A charge that is only such a carrier isn't counted, and a method that doesn't hold a charge has no value for its levels. A defect that is positive at mid-gap acts as a donor, and one that is negative as an acceptor, while a neutral one may still be a deep trap. There two charges are given where a level lies within 0.1 eV, and a neutral defect's spread carrier counts as given up. The screening length is 2π times the in-plane polarisability. One-electron levels are Kohn–Sham eigenvalues above that method's valence band, aligned by the far atoms with no charge correction. They're among the ten bands on either side of the last filled one, less those that spread over the cell. Without spin or spin–orbit coupling each holds two electrons. HSE06's solid reservoirs have r²SCAN+rVV10's cells, which are scaled to its own minimum unless they hold layers, chains or molecules. In a limit that is rich in one of the host's elements, the monolayer sets the other's, and no further compound is considered. A method in which the monolayer is unstable against its elements has no such limits. Heights count from the bent sheet, and nearest atoms are in Å from the defect's middle, with z along the normal. Moments are Hirshfeld's. A small v is a vacancy.", "notes": ["At the charge +2, HSE06 didn't hold a further hole at the defect.", "In the screened hybrid the charge +1 is stable over less than 0.15 eV, which is within the method's error."], "host_values": {"lattice_constants_Å": {"HSE06": [3.287], "r²SCAN+rVV10": [3.299], "rev-vdW-DF2": [3.304]}, "bonds_in_HSE06_Å": {"W–Se": [2.52]}, "band_gap_eV": {"HSE06": 2.08, "screened hybrid": 2.58, "r²SCAN+rVV10": 1.7, "rev-vdW-DF2": 1.6, "r²SCAN+rVV10 with spin–orbit coupling": 1.41, "G₀W₀ from r²SCAN, on HSE06's structure": 2.35}, "valence_band_from_the_vacuum_eV": {"HSE06": -5.47, "screened hybrid": -5.77, "r²SCAN+rVV10": -5.34, "rev-vdW-DF2": -5.31, "r²SCAN+rVV10 with spin–orbit coupling": -5.09}, "static_screening_length_in_r²SCAN+rVV10_Å": 44.1, "formation_energy_eV_per_formula_unit": {"HSE06": -1.94, "r²SCAN+rVV10": -1.62, "rev-vdW-DF2": -1.48}}, "formation_energy_when_neutral_eV": {"from graphite, O₂ gas and solid Se (P3_121)": {"HSE06": 1.23, "r²SCAN+rVV10": 0.87, "rev-vdW-DF2": 0.67}, "on the two limits": "They are lower bounds, since a guest's own compounds with the host's elements may form first, which can raise them by several eV.", "W-rich, with C from graphite and O from O₂ gas": {"HSE06": 0.26, "r²SCAN+rVV10": 0.06, "rev-vdW-DF2": -0.07}, "Se-rich, with C from graphite and O from O₂ gas": {"HSE06": 1.23, "r²SCAN+rVV10": 0.87, "rev-vdW-DF2": 0.67}}, "charge_with_the_Fermi_level_at_mid_gap": {"HSE06": "0", "screened hybrid": "0", "r²SCAN+rVV10": "0", "rev-vdW-DF2": "0"}, "charges_stable_within_the_gap": {"HSE06": [0, -1], "screened hybrid": [1, 0, -1]}, "charge_transition_levels": [{"transition": "(+1/0)", "from_the_vacuum_eV": {"HSE06": -5.67, "screened hybrid": -5.64, "r²SCAN+rVV10": -5.58, "rev-vdW-DF2": -5.56}, "above_the_valence_band_eV": {"HSE06": -0.2, "screened hybrid": 0.12, "r²SCAN+rVV10": -0.23, "rev-vdW-DF2": -0.25}, "below_the_conduction_band_eV": {"HSE06": 2.28, "screened hybrid": 2.45, "r²SCAN+rVV10": 1.93, "rev-vdW-DF2": 1.85}}, {"transition": "(0/-1)", "from_the_vacuum_eV": {"HSE06": -4.26, "screened hybrid": -4.34, "r²SCAN+rVV10": -4.33, "rev-vdW-DF2": -4.34, "r²SCAN+rVV10 with spin–orbit coupling": -4.33}, "above_the_valence_band_eV": {"HSE06": 1.22, "screened hybrid": 1.42, "r²SCAN+rVV10": 1.01, "rev-vdW-DF2": 0.97, "r²SCAN+rVV10 with spin–orbit coupling": 0.76}, "below_the_conduction_band_eV": {"HSE06": 0.86, "screened hybrid": 1.15, "r²SCAN+rVV10": 0.69, "rev-vdW-DF2": 0.63, "r²SCAN+rVV10 with spin–orbit coupling": 0.65}}, {"transition": "(-1/-2)", "from_the_vacuum_eV": {"HSE06": -3.05, "screened hybrid": -3.1, "r²SCAN+rVV10": -3.15, "rev-vdW-DF2": -3.27, "r²SCAN+rVV10 with spin–orbit coupling": -3.15}, "above_the_valence_band_eV": {"HSE06": 2.43, "screened hybrid": 2.67, "r²SCAN+rVV10": 2.2, "rev-vdW-DF2": 2.04, "r²SCAN+rVV10 with spin–orbit coupling": 1.94}, "below_the_conduction_band_eV": {"HSE06": -0.35, "screened hybrid": -0.09, "r²SCAN+rVV10": -0.49, "rev-vdW-DF2": -0.44, "r²SCAN+rVV10 with spin–orbit coupling": -0.53}}], "agreement_of_the_methods": "HSE06, r²SCAN+rVV10 and rev-vdW-DF2 agree on the sign of the formation energy from the elements, and span 0.56 eV, or 46% of the largest. HSE06, screened hybrid, r²SCAN+rVV10 and rev-vdW-DF2 agree on its charge at mid-gap. From the vacuum, the 4 functionals' (+1/0) levels span 0.11 eV, or 5% of HSE06's gap. From the vacuum, the 4 functionals' (0/-1) levels span 0.08 eV, or 4% of HSE06's gap. From the vacuum, the 4 functionals' (-1/-2) levels span 0.22 eV, or 11% of HSE06's gap.", "states": [{"charge": 1, "method": "HSE06", "net_spin_μB": 1, "structure": "One C lies 0.54 Å inwards and 0.14 Å sideways from a site of Se, with 1 O at 1.23 Å and 3 W at 2.15 (×2) and 2.22 Å. One O lies 0.41 Å outwards and 0.62 Å sideways from a site of Se, with 1 C at 1.23 Å and 1 W at 2.33 Å.", "largest_moments_μB": ["W 0.18", "W 0.17", "O 0.16", "C 0.12"], "Bader_charges_e": ["C +0.18", "O -1.11"], "one_electron_levels_in_the_gap_eV": {"HSE06": ["1.32: up, empty, 47% on W, 32% on Se, 12% on O, 9% on C", "0.34: down, empty, 50% on W, 25% on Se, 13% on C, 12% on O", "1.37: down, empty, 47% on W, 32% on Se, 12% on O, 9% on C"]}, "charge_correction_eV": 0.72, "nearest_atoms": ["C -0.33 -0.19 1.09", "O 0.33 0.19 2.05", "W -0.24 -1.99 -0.09", "W -1.84 0.78 -0.09", "W 1.38 0.80 0.06", "Se 3.11 -0.14 1.66", "Se 1.43 2.77 1.66", "Se -0.19 -0.11 -1.77", "Se -3.46 -0.13 1.62", "Se -1.84 -2.93 1.62", "Se -1.83 2.66 1.63", "Se 1.38 -2.92 1.63", "W -3.48 -2.01 -0.06"], "next_states_found": [{"higher_by_eV": {"HSE06": 0.09}, "net_spin_μB": 1, "structure": "One C lies 0.36 Å inwards and 0.19 Å sideways from a site of Se, with 1 O at 1.18 Å and 3 W at 2.20, 2.22 and 2.46 Å. One O lies 0.82 Å outwards from a site of Se, with 1 C at 1.18 Å."}]}, {"charge": 0, "method": "HSE06", "net_spin_μB": 0, "structure": "One C lies 0.59 Å inwards and 0.19 Å sideways from a site of Se, with 1 O at 1.26 Å and 3 W at 2.11 (×2) and 2.24 Å. One O lies 0.37 Å outwards and 0.62 Å sideways from a site of Se, with 1 C at 1.26 Å and 1 W at 2.29 Å.", "Bader_charges_e": ["C +0.09", "O -1.15"], "one_electron_levels_in_the_gap_eV": {"HSE06": ["1.60: empty, 49% on W, 33% on Se, 9% on O, 8% on C"], "r²SCAN+rVV10 with spin–orbit coupling": ["0.93 (×2): empty"]}, "nearest_atoms": ["C -0.35 -0.20 1.04", "O 0.35 0.20 2.00", "W -0.20 -1.97 -0.10", "W -1.81 0.82 -0.10", "W 1.39 0.81 0.05", "Se 3.12 -0.13 1.65", "Se 1.45 2.77 1.65", "Se -0.16 -0.09 -1.79", "Se -3.43 -0.11 1.60", "Se -1.81 -2.91 1.60", "Se 1.40 -2.90 1.63", "Se -1.81 2.67 1.63", "W -3.48 -2.01 -0.06"], "next_states_found": [{"higher_by_eV": {"HSE06": 0.06}, "net_spin_μB": 2, "structure": "One C lies 0.42 Å inwards from a site of Se, with 1 O at 1.21 Å and 3 W at 2.24 Å. One O lies 0.79 Å outwards from a site of Se, with 1 C at 1.21 Å."}, {"higher_by_eV": {"HSE06": 0.16}, "net_spin_μB": 0, "structure": "One C lies 0.38 Å inwards and 0.19 Å sideways from a site of Se, with 1 O at 1.20 Å and 3 W at 2.12 and 2.34 (×2) Å. One O lies 0.81 Å outwards from a site of Se, with 1 C at 1.20 Å. Its moments are opposed (a broken-symmetry state), so this isn't a true gap between multiplets."}]}, {"charge": -1, "method": "HSE06", "net_spin_μB": 1, "structure": "One C lies 0.44 Å inwards and 0.09 Å sideways from a site of Se, with 1 O at 1.23 Å and 3 W at 2.20 (×2) and 2.28 Å. One O lies 0.78 Å outwards from a site of Se, with 1 C at 1.23 Å.", "largest_moments_μB": ["W 0.43", "O 0.32", "C 0.08"], "Bader_charges_e": ["C +0.14", "O -1.12"], "one_electron_levels_in_the_gap_eV": {"HSE06": ["0.28: up, filled, 55% on W, 25% on Se, 10% on O, 9% on C", "0.38: up, filled, 47% on W, 22% on Se, 18% on O, 13% on C", "0.52: down, filled, 44% on W, 21% on O, 21% on Se, 14% on C", "1.68: down, empty, 46% on W, 22% on Se, 21% on O, 10% on C"], "r²SCAN+rVV10 with spin–orbit coupling": ["0.17: filled", "0.31: filled", "0.44: filled", "0.94: empty"]}, "charge_correction_eV": 0.79, "nearest_atoms": ["C -0.06 -0.03 1.15", "O 0.06 0.03 2.38", "W 0.04 -1.82 -0.11", "W -1.56 0.95 -0.11", "W 1.60 0.92 -0.09", "Se 0.02 0.01 -1.83", "Se -3.19 0.02 1.59", "Se -1.57 -2.77 1.59", "Se -1.59 2.79 1.61", "Se 1.62 -2.77 1.61", "Se 3.23 0.01 1.60", "Se 1.62 2.79 1.60", "W -3.26 -1.88 -0.05"]}, {"charge": -2, "method": "HSE06", "net_spin_μB": 0, "structure": "One C lies 0.43 Å inwards from a site of Se, with 1 O at 1.24 Å and 3 W at 2.23 Å. One O lies 0.81 Å outwards from a site of Se, with 1 C at 1.24 Å.", "Bader_charges_e": ["C +0.15", "O -1.24"], "one_electron_levels_in_the_gap_eV": {"HSE06": ["1.05 (×2): filled, 44% on W, 24% on O, 20% on Se, 12% on C"], "r²SCAN+rVV10 with spin–orbit coupling": ["0.86 (×4): filled"]}, "charge_correction_eV": 3.12, "nearest_atoms": ["C 0.00 0.00 1.15", "O 0.00 0.00 2.38", "W 0.00 -1.82 -0.13", "W -1.58 0.91 -0.13", "W 1.58 0.91 -0.13", "Se 0.00 0.00 -1.86", "Se 1.59 -2.76 1.59", "Se 1.60 2.76 1.59", "Se -3.19 0.01 1.59", "Se -1.60 2.76 1.59", "Se 3.19 0.01 1.59", "Se -1.59 -2.76 1.59"]}], "lowest_neutral_shapes_of_the_search": [{"method": "r²SCAN+rVV10, roughly, in the small cell", "above_the_lowest_eV": 0.0, "net_spin_μB": 0, "structure": "One C lies 0.59 Å inwards and 0.19 Å sideways from a site of Se, with 1 O at 1.26 Å and 3 W at 2.12 (×2) and 2.23 Å. One O lies 0.38 Å outwards and 0.61 Å sideways from a site of Se, with 1 C at 1.26 Å and 1 W at 2.30 Å."}, {"method": "r²SCAN+rVV10, roughly, in the small cell", "above_the_lowest_eV": 0.05, "net_spin_μB": 2, "structure": "One C lies 0.43 Å inwards from a site of Se, with 1 O at 1.22 Å and 3 W at 2.24 Å. One O lies 0.78 Å outwards from a site of Se, with 1 C at 1.22 Å."}], "run_times": ["r²SCAN+rVV10 single point in our DFT code (48 atoms): 18 s on 4 vCPUs (AMD EPYC).", "r²SCAN+rVV10 rough relaxations of the search, up to eight in turn, in our DFT code, 19 runs (49 atoms): 71 to 1,222 s each on 4 vCPUs (AMD EPYC, AMD EPYC 9755).", "relaxations with a learned potential, and not DFT (49 atoms): 3 s on one shared H100.", "relaxations with the learned potential PET-MAD, and not DFT (49 atoms): 131 s on 16 vCPUs (AMD EPYC).", "r²SCAN+rVV10 single point in our DFT code, 6 runs (108 to 109 atoms): 47 to 245 s each on 16 vCPUs (AMD EPYC, Intel Xeon).", "r²SCAN+rVV10 relaxation in our DFT code, 12 runs (109 atoms): 106 to 986 s each on 16 vCPUs (AMD EPYC, Intel Xeon, Intel Xeon 6975P-C).", "HSE06 single point in our DFT code (108 atoms): 17 s on one H200.", "HSE06 relaxation in our DFT code, 3 runs (109 atoms): 20 to 50 s each on one H100.", "HSE06 relaxation in our DFT code, 7 runs (109 atoms): 14 to 40 s each on one H200.", "HSE06 search for a lower electronic state in our DFT code, 2 runs (109 atoms): 63 to 65 s each on one H100.", "r²SCAN+rVV10 search for a lower electronic state in our DFT code, 6 runs (109 atoms): 369 to 888 s each on 16 vCPUs (AMD EPYC, Intel Xeon).", "screened hybrid single point in our DFT code (108 atoms): 36 s on one H200.", "screened hybrid single point with a search for a lower electronic state in our DFT code (109 atoms): 167 s on one H100.", "rev-vdW-DF2 single point in our DFT code (108 atoms): 42 s on 16 vCPUs (AMD EPYC).", "rev-vdW-DF2 relaxation with a search for a lower electronic state in our DFT code, 4 runs (109 atoms): 72 to 609 s each on 16 vCPUs (AMD EPYC, Intel Xeon).", "r²SCAN+rVV10 spin–orbit single point in our DFT code (108 atoms): 15 s on one H200.", "r²SCAN+rVV10 spin–orbit single point with a search for a lower electronic state in our DFT code (109 atoms): 56 s on one H100.", "HSE06 search for a lower electronic state in our DFT code, 3 runs (109 atoms): 67 to 84 s each on one H200.", "HSE06 search for a lower electronic state in our DFT code, in which at least one calculation stopped for want of memory (109 atoms): 1,322 s on 16 vCPUs (AMD EPYC).", "HSE06 search for a lower electronic state in our DFT code (109 atoms): 991 s on 60 vCPUs (Intel Xeon).", "screened hybrid single point with a search for a lower electronic state in our DFT code, 3 runs (109 atoms): 61 to 143 s each on one H200.", "r²SCAN+rVV10 spin–orbit single point with a search for a lower electronic state in our DFT code, 3 runs (109 atoms): 22 to 53 s each on one H200."]}